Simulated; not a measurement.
{"material": "amorphous SiO₂/largely crystalline HfO₂ with an oxide layer of 75% Ti and 25% Tb", "family": "dipole layers between amorphous silica and largely crystalline hafnia", "design": {"dopant": "Tb", "codopant": "Ti", "share": 75}, "added_cations_1e14_per_cm2": {"Tb": 1.81, "Ti": 5.44}, "method": "Learned potentials made this structure. NEP89 quenched the two films, and PET-MAD relaxed them, and then, with every mass set to 25 u, melted the middle of the stack at 5000 K, held it at 3200 K for 4.5 ps, cooled it to 1400 K in 9 ps and then to 100 K, and relaxed it. r²SCAN in our DFT code at 500 eV (PAW, Γ point, dipole correction) then relaxed it for up to 12 steps, towards 0.12 eV/Å. Atoms tagged 0 stayed where the potentials put them, and those tagged 2 moved as one body. The undoped stacks' and crystalline oxides' values were calculated beforehand in our DFT code, with the same PAW files. A threshold shift is the vacuum step of a blank, which is the same stack with a layer of HfO₂, less this stack's. The learned potential is poor for open 4f shells, so it melted Y in place of Tb, and only the DFT relaxation tells the two apart. There Tb is trivalent, with its 4f electrons held in the core, so their levels are left out of the gap.", "check_against_measurements": "This method missed its check: for six elements, differences between mean shifts were 0.32 V off, where 0.25 was allowed and predicting no change gives 0.44. That supports a large change's direction, and not its size. The other quantities are unchecked. No measured shift was compared for Tb. Measured with Ti alone, in other stacks: about +0.25 V for 1 nm of its oxide (Maeng et al., Applied Physics Letters 96, 082905, 2010).", "limits": "There is no silicon channel, gate metal or fixed charge, and the layer was put at the interface by hand. The potentials have no explicit long-range electrostatics. PET-MAD's energies favour large dipoles more than r²SCAN's do, so it probably exaggerates differences between layers. The slab's free faces can set its gap. The melt's height is fixed by an assumed volume for each oxide, which the added thickness mostly repeats.", "note": "This is one small glass. Its step scatters from glass to glass by 0.6 to 1.2 V, depending on the layer, so only the mean of many is a prediction. A state's shares are as our DFT code divides it among the atoms, and another division would give other shares.", "caution": "Some of these results are doubtful; see the notes after them.", "zero_of_the_shifts": "The blank only adds HfO₂ to HfO₂, which should shift nothing, yet its vacuum step lies 0.26 ± 0.05 V from that of the stack with no layer, for an unknown cause. So the zero of these shifts is unsure by about that much, and those from the blank were mostly more negative than the measured ones. This layer's mean shift is negative from the blank and positive from the stack with no layer, so the calculation doesn't show which way it moves a threshold.", "threshold_shift_of_all_cells_V": {"mean": -0.127, "standard_error": 0.06, "cells": 128, "mean_from_the_stack_with_no_layer": 0.138}, "r2SCAN": {"vacuum_step_hafnia_less_silica_eV": -0.847, "slab_gap_eV": 3.543, "highest_filled_state_shares": {"O": 0.96, "Si": 0.0, "Hf": 0.03, "Tb": 0.0, "Ti": 0.0}, "lowest_empty_state_shares": {"O": 0.21, "Si": 0.01, "Hf": 0.03, "Tb": 0.0, "Ti": 0.74}, "threshold_shift_V": -0.703, "largest_force_left_eV_per_angstrom": 0.056, "dopants": {"Tb": {"effective_coordination_number": 6.19, "oxygen_bond_angstrom": 2.303, "share_of_its_oxygens_on_Si": 0.17, "share_of_its_oxygens_on_Hf": 0.67}, "Ti": {"effective_coordination_number": 4.09, "oxygen_bond_angstrom": 1.844, "share_of_its_oxygens_on_Si": 0.52, "share_of_its_oxygens_on_Hf": 0.35}}, "Si_O_Si_bridges": 41, "oxygens_on_one_Si": 14, "O_O_bonds": 0}, "structure_from_the_learned_potentials": {"cell_angstrom": [10.5, 10.5, 29.0], "elements": "O O Si O O O O O O O Si O O O Si Si O O Si Si O O Si Si O O Si O Si Si O Si Si Si Si Si O Si Si O Si O Si O O O O O Si O O O O O O Si O O O O O O O Si O O Si O O O O O Hf O O Hf O O O O O Hf Hf Hf O Hf O O O O Hf O O O Hf O O Hf Hf O O O O O O O Hf O O O Hf Hf Hf O O O O O O O O Hf O O O Hf Hf Hf O Hf O Hf O O Hf O O O O Hf Hf Hf O O O O Tb O O Ti O Ti O O O O O O O O Ti O O Tb Ti Ti Ti", "tags": "01011101001011010000100101111100011100000000010100001111011111011111100021121221221111222221221111221121121221112112212122112112122221121122122111111111111111111111111", "positions_angstrom": [[8.918, 8.432, 8.351], [2.508, 2.456, 11.838], [9.775, 1.052, 7.117], [7.947, 10.162, 10.129], [9.763, 8.162, 10.786], [5.564, 0.521, 11.015], [4.837, 8.443, 7.949], [6.226, 6.26, 12.218], [6.283, 1.078, 8.565], [0.777, 1.049, 6.53], [4.227, 8.442, 15.851], [5.702, 6.305, 5.52], [0.829, 0.569, 11.187], [4.924, 6.652, 9.955], [7.134, 6.383, 6.392], [2.015, 6.01, 13.697], [3.78, 4.45, 5.265], [2.109, 9.531, 5.405], [1.842, 8.138, 6.246], [5.511, 2.351, 7.919], [4.938, 9.175, 14.548], [2.535, 3.349, 7.219], [4.111, 5.93, 5.916], [8.626, 3.404, 10.4], [6.579, 3.515, 7.696], [1.771, 5.424, 15.226], [0.395, 1.533, 9.939], [1.768, 4.884, 12.502], [1.985, 1.004, 12.277], [8.505, 8.652, 9.886], [4.159, 5.885, 7.54], [8.142, 3.76, 7.418], [2.794, 3.078, 8.788], [0.884, 1.56, 15.234], [2.725, 4.013, 11.519], [7.624, 5.434, 12.679], [8.94, 2.442, 6.818], [2.239, 0.499, 6.103], [9.228, 8.556, 6.76], [8.087, 7.658, 5.991], [5.133, 6.892, 8.383], [8.111, 5.044, 6.393], [3.501, 2.99, 5.954], [4.367, 2.756, 8.988], [4.866, 2.257, 6.445], [10.107, 2.782, 10.637], [2.849, 6.98, 5.597], [7.257, 7.73, 10.374], [3.508, 9.333, 8.278], [3.264, 0.193, 7.384], [6.653, 6.576, 7.935], [2.259, 8.384, 7.815], [9.408, 9.388, 13.136], [1.044, 7.238, 13.273], [4.284, 4.316, 11.907], [4.354, 9.965, 11.218], [0.204, 7.961, 6.303], [2.492, 4.242, 9.915], [7.522, 2.23, 10.541], [3.609, 6.36, 13.582], [5.047, 8.581, 11.697], [1.302, 3.071, 15.681], [8.663, 4.085, 8.929], [6.846, 0.841, 10.078], [3.548, 9.721, 9.826], [8.241, 4.507, 11.516], [5.864, 7.361, 11.067], [1.772, 1.9, 9.188], [9.8, 1.223, 15.212], [9.102, 10.183, 6.508], [2.8, 1.732, 5.172], [9.939, 0.973, 8.737], [10.349, 8.015, 23.401], [7.056, 0.063, 18.277], [5.05, 9.381, 16.949], [6.849, 2.767, 23.404], [9.572, 6.34, 15.842], [1.602, 4.06, 23.775], [3.349, 1.292, 22.014], [1.49, 5.242, 20.218], [10.347, 9.266, 21.818], [3.349, 2.766, 23.402], [6.92, 9.172, 19.712], [10.41, 9.092, 19.713], [1.575, 0.633, 16.388], [6.917, 3.797, 19.715], [8.599, 1.621, 23.828], [3.349, 6.543, 22.016], [6.85, 6.542, 22.015], [8.597, 9.31, 23.776], [8.599, 5.43, 22.303], [5.46, 7.837, 19.474], [10.35, 6.544, 22.012], [1.598, 1.619, 23.826], [3.57, 8.87, 19.715], [7.338, 2.772, 17.984], [8.941, 3.775, 15.812], [10.298, 3.882, 19.703], [3.349, 8.016, 23.403], [5.098, 1.62, 23.827], [1.622, 7.973, 20.065], [3.195, 2.478, 17.769], [10.348, 1.293, 22.015], [3.027, 10.275, 18.41], [3.355, 7.433, 18.308], [5.1, 6.87, 23.828], [3.18, 3.986, 16.304], [6.848, 9.265, 21.819], [10.348, 4.017, 21.821], [10.325, 2.419, 18.235], [5.168, 6.312, 17.935], [1.54, 1.243, 18.538], [6.85, 8.015, 23.403], [8.609, 8.151, 19.058], [8.707, 10.408, 20.232], [5.095, 4.06, 23.776], [8.595, 4.062, 23.778], [7.333, 0.443, 14.216], [6.849, 1.293, 22.016], [5.142, 2.593, 19.727], [8.601, 6.869, 23.828], [5.099, 0.179, 22.303], [8.57, 5.07, 20.096], [5.219, 4.386, 17.111], [3.349, 4.016, 21.818], [3.5, 3.728, 19.641], [8.668, 1.289, 18.638], [1.598, 0.18, 22.3], [5.177, 5.15, 19.941], [5.099, 5.43, 22.303], [5.098, 9.31, 23.776], [8.597, 0.181, 22.303], [6.848, 4.015, 21.82], [3.01, 5.035, 18.045], [1.624, 6.478, 18.65], [1.597, 9.31, 23.774], [2.6, 8.575, 15.847], [8.592, 2.562, 20.161], [3.349, 9.264, 21.818], [10.349, 2.766, 23.404], [8.682, 7.646, 17.008], [1.598, 5.43, 22.303], [1.598, 6.87, 23.828], [5.671, 1.401, 16.052], [4.659, 6.899, 16.064], [7.101, 6.562, 17.457], [6.744, 3.377, 15.863], [3.235, 10.474, 12.251], [10.28, 9.02, 15.569], [8.914, 10.197, 14.678], [0.361, 7.895, 17.837], [10.334, 4.737, 16.105], [7.775, 9.158, 15.929], [8.72, 6.535, 13.046], [10.362, 10.378, 18.119], [1.45, 1.096, 13.787], [0.187, 5.037, 17.954], [4.364, 3.866, 14.688], [6.827, 4.632, 13.853], [1.718, 2.755, 19.898], [6.149, 10.211, 15.452], [5.109, 10.291, 20.163], [1.313, 0.096, 20.223], [4.967, 0.968, 18.125], [1.11, 9.266, 16.621], [4.877, 5.065, 13.415], [9.954, 7.802, 12.571]]}, "structure_after_r2SCAN": {"cell_angstrom": [10.5, 10.5, 29.0], "elements": "O O Si O O O O O O O Si O O O Si Si O O Si Si O O Si Si O O Si O Si Si O Si Si Si Si Si O Si Si O Si O Si O O O O O Si O O O O O O Si O O O O O O O Si O O Si O O O O O Hf O O Hf O O O O O Hf Hf Hf O Hf O O O O Hf O O O Hf O O Hf Hf O O O O O O O Hf O O O Hf Hf Hf O O O O O O O O Hf O O O Hf Hf Hf O Hf O Hf O O Hf O O O O Hf Hf Hf O O O O Tb O O Ti O Ti O O O O O O O O Ti O O Tb Ti Ti Ti", "tags": "01011101001011010000100101111100011100000000010100001111011111011111100021121221221111222221221111221121121221112112212122112112122221121122122111111111111111111111111", "positions_angstrom": [[8.918, 8.432, 8.351], [2.515, 2.468, 11.798], [9.775, 1.052, 7.117], [7.961, 10.189, 10.128], [9.776, 8.178, 10.76], [5.566, 0.536, 11.014], [4.837, 8.443, 7.949], [6.268, 6.287, 12.178], [6.283, 1.078, 8.565], [0.777, 1.049, 6.53], [4.259, 8.529, 15.754], [5.702, 6.305, 5.52], [0.838, 0.567, 11.172], [4.922, 6.656, 9.953], [7.134, 6.383, 6.392], [2.094, 6.058, 13.637], [3.78, 4.45, 5.265], [2.109, 9.531, 5.405], [1.842, 8.138, 6.246], [5.511, 2.351, 7.919], [4.938, 9.232, 14.42], [2.535, 3.349, 7.219], [4.111, 5.93, 5.916], [8.638, 3.415, 10.401], [6.579, 3.515, 7.696], [1.862, 5.5, 15.168], [0.397, 1.536, 9.934], [1.821, 4.908, 12.475], [1.985, 1.028, 12.259], [8.508, 8.677, 9.881], [4.159, 5.885, 7.54], [8.142, 3.76, 7.418], [2.794, 3.078, 8.788], [0.884, 1.652, 15.205], [2.759, 4.023, 11.491], [7.674, 5.492, 12.647], [8.94, 2.442, 6.818], [2.239, 0.499, 6.103], [9.228, 8.556, 6.76], [8.087, 7.658, 5.991], [5.133, 6.892, 8.383], [8.111, 5.044, 6.393], [3.501, 2.99, 5.954], [4.367, 2.756, 8.988], [4.866, 2.257, 6.445], [10.116, 2.786, 10.634], [2.849, 6.98, 5.597], [7.245, 7.769, 10.339], [3.508, 9.333, 8.278], [3.264, 0.193, 7.384], [6.653, 6.576, 7.935], [2.259, 8.384, 7.815], [9.518, 9.446, 13.081], [1.133, 7.288, 13.202], [4.327, 4.294, 11.863], [4.352, 9.984, 11.216], [0.204, 7.961, 6.303], [2.496, 4.259, 9.893], [7.521, 2.253, 10.546], [3.692, 6.386, 13.491], [5.044, 8.597, 11.682], [1.332, 3.156, 15.635], [8.663, 4.085, 8.929], [6.849, 0.86, 10.084], [3.55, 9.734, 9.821], [8.287, 4.545, 11.5], [5.866, 7.388, 11.046], [1.771, 1.904, 9.18], [9.794, 1.307, 15.2], [9.102, 10.183, 6.508], [2.8, 1.732, 5.172], [9.939, 0.973, 8.737], [10.452, 8.096, 23.343], [7.168, 0.116, 18.208], [5.105, 9.482, 16.816], [6.952, 2.849, 23.345], [9.672, 6.451, 15.808], [1.705, 4.142, 23.717], [3.452, 1.373, 21.956], [1.596, 5.326, 20.158], [10.45, 9.348, 21.759], [3.452, 2.847, 23.343], [7.018, 9.251, 19.663], [10.502, 9.173, 19.662], [1.612, 0.722, 16.332], [7.007, 3.877, 19.663], [8.702, 1.703, 23.77], [3.452, 6.624, 21.958], [6.953, 6.623, 21.957], [8.7, 9.392, 23.717], [8.702, 5.511, 22.245], [5.553, 7.941, 19.388], [10.453, 6.626, 21.954], [1.701, 1.701, 23.768], [3.657, 8.98, 19.659], [7.392, 2.822, 17.932], [9.013, 3.889, 15.777], [10.397, 3.968, 19.645], [3.452, 8.097, 23.344], [5.202, 1.701, 23.769], [1.711, 8.055, 20.016], [3.288, 2.566, 17.685], [10.451, 1.375, 21.957], [3.145, 10.384, 18.351], [3.438, 7.535, 18.26], [5.202, 6.951, 23.769], [3.246, 4.073, 16.265], [6.951, 9.347, 21.761], [10.451, 4.098, 21.763], [10.417, 2.498, 18.195], [5.237, 6.434, 17.858], [1.645, 1.335, 18.483], [6.953, 8.096, 23.344], [8.698, 8.244, 18.974], [8.808, 10.489, 20.172], [5.198, 4.142, 23.718], [8.698, 4.143, 23.719], [7.368, 0.446, 14.011], [6.952, 1.374, 21.958], [5.23, 2.688, 19.675], [8.704, 6.951, 23.77], [5.202, 0.261, 22.244], [8.669, 5.153, 20.028], [5.289, 4.483, 17.073], [3.452, 4.097, 21.759], [3.6, 3.831, 19.584], [8.757, 1.37, 18.579], [1.701, 0.262, 22.242], [5.267, 5.248, 19.882], [5.202, 5.512, 22.245], [5.201, 9.391, 23.718], [8.7, 0.262, 22.244], [6.952, 4.096, 21.761], [3.084, 5.129, 17.983], [1.712, 6.576, 18.6], [1.7, 9.392, 23.715], [2.633, 8.674, 15.777], [8.669, 2.641, 20.1], [3.452, 9.346, 21.76], [10.452, 2.847, 23.345], [8.753, 7.772, 16.929], [1.701, 5.512, 22.245], [1.701, 6.951, 23.77], [5.798, 1.467, 15.932], [4.678, 6.985, 15.993], [7.157, 6.705, 17.338], [6.801, 3.474, 15.827], [3.236, 10.499, 12.251], [10.274, 9.104, 15.553], [8.936, 10.275, 14.585], [0.446, 7.981, 17.783], [10.411, 4.837, 16.065], [7.798, 9.261, 15.813], [8.759, 6.601, 13.025], [10.464, 10.455, 18.066], [1.422, 1.164, 13.752], [0.273, 5.128, 17.912], [4.445, 3.911, 14.657], [6.888, 4.682, 13.814], [1.827, 2.842, 19.832], [6.178, 10.277, 15.286], [5.218, 10.378, 20.098], [1.423, 0.168, 20.156], [5.097, 1.063, 18.041], [1.141, 9.355, 16.566], [4.935, 5.07, 13.355], [10.019, 7.843, 12.535]]}, "notes_on_the_results": {"known_limit": "Where our DFT code holds a lanthanide's 4f shell in the core, it uses pslibrary's PAW files with an added f projector. That projector was set by agreement with VASP, so a repeat in VASP isn't wholly independent. "}, "run_times": ["melt and quench of 2 cells with the learned potential PET-MAD, 64 runs (167 atoms): 2,082 to 5,155 s each on 4 vCPUs (AMD EPYC, Intel Xeon).", "r²SCAN relaxation in our DFT code, 128 runs (167 atoms): 120 to 1,335 s each on 16 vCPUs (AMD EPYC, Intel Xeon).", "HSE06 single point in our DFT code, 4 runs (167 atoms): 457 to 1,070 s each on 16 vCPUs (AMD EPYC, Intel Xeon)."]}